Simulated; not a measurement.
{"formula": "Y2NiCoO6", "space_group": "P2_1/c", "property": "a calculation that gave no result", "of": {"calculation": "magnetocrystalline anisotropy", "settings": {"functional": "r2SCAN", "self-consistent": false}}, "method": {"name": "magnetocrystalline anisotropy, for the crystal as relaxed in r²SCAN+U (U = 2.4 eV on Ni and 2.3 eV on Co)", "program": "dft"}, "notes": ["The remaining notes are on the crystal's structure and ground state.", "In our tests on oxides, the gap in r²SCAN with a U missed measured ones by 0.5 eV on average, and was about as often too wide as too narrow.", "r²SCAN+U can choose the wrong magnetic order, or give one to a crystal that really has none."], "caution": "The crystal's structure or ground state is in some doubt; see the notes after the results.", "structure": {"cell": {"a": 5.192, "b": 5.53, "c": 9.048, "beta": 124.8}, "sites": [["Y", "4e", 0.23, 0.0719, 0.7493], ["Ni", "2a", 0, 0, 0], ["Co", "2d", 0.5, 0, 0.5], ["O", "4e", 0.1529, 0.1886, 0.4501], ["O", "4e", 0.2617, 0.7064, 0.4465], ["O", "4e", 0.3597, 0.0315, 0.2582]], "relaxed_in": "r²SCAN+U (U = 2.4 eV on Ni and 2.3 eV on Co)", "starting_structure": "a calculated one from the Alexandria database"}, "ground_state": {"method": "r²SCAN+U", "program": "dft", "energy_above_hull_meV_per_atom": 0, "magnetic_order": "ferromagnetic"}, "notes_on_the_results": {"notes": ["The anisotropy is not settled, since the spins' response to spin–orbit coupling comes out unstable. An unstable response may be the method's fault, or the calculated collinear order may be no minimum.", "The remaining notes are on the crystal's structure and ground state.", "Learned potentials relaxed some other structures of this formula and put them higher, and DFT didn't calculate them, so one may still be lower."]}, "run_times": {"this_calculation": ["r²SCAN single point with force-theorem magnetic anisotropy, stopped by an error, 3 runs (20 atoms, 72 k-points, spin-polarised): 57 s to 2.4 min each on 16 vCPUs (AMD EPYC), summing to 4.3 min."]}}